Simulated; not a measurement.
{"formula": "Ba2Zn2P2O", "space_group": "C2/m", "property": "dielectric response", "method": {"name": "r²SCAN perturbation theory, at 0 K", "program": "dft", "known_error": "In our tests against measurements, in r²SCAN, electronic permittivities of main-group and closed-shell compounds were typically 4% too high (65 crystals), and static ones from 20 to 40 were 16% off (20, mostly measured at room temperature)."}, "notes": ["In our tests on crystals that have gaps under 1.5 eV and no Pb or Bi, the electronic permittivity was up to 40% off.", "The indices and the reflectance, at normal incidence, hold well below the gap and above the vibrations, and the polarisability is by Clausius and Mossotti's relation. A single permittivity is a mean over directions, and the single index and the reflectance follow from the mean electronic permittivity. The principal indices are listed lowest first, and the birefringence is their spread.", "Tensors have x along a and y in the plane of a and b, and a Born tensor is that of the atom at its site's listed position, with a row for each direction of the field.", "The listed frequencies are harmonic, at Γ and transverse, with each degenerate set given once. Stability away from Γ wasn't calculated.", "The remaining notes are on the crystal's structure and ground state.", "The gap of an oxide of Zn, Cd, In or tetravalent Sn in r²SCAN is often half the real one."], "caution": "Some of these results are doubtful; see the notes after them.", "structure": {"cell": {"a": 12.029, "b": 4.027, "c": 7.359, "beta": 122.38}, "sites": [["Ba", "4i", 0.4535, 0, 0.7087], ["Zn", "4i", 0.1951, 0, 0.0826], ["P", "4i", 0.1927, 0, 0.7348], ["O", "2a", 0, 0, 0]], "relaxed_in": "r²SCAN", "starting_structure": "a calculated one from the Open Quantum Materials Database"}, "values": {"static_permittivity": 21.6, "electronic_permittivity": 7.7, "ionic_permittivity": 13.9, "refractive_index": 2.77, "principal_refractive_indices": [2.641, 2.754, 2.923], "birefringence": 0.282, "reflectance_below_the_gap": 0.221, "electronic_polarisability_Å3_per_formula_unit": 24.8, "static_permittivity_tensor": [[20.8, 0, -3.0], [0, 21.1, 0], [-3.0, 0, 23.0]], "electronic_permittivity_tensor": [[7.07, 0, -0.22], [0, 8.54, 0], [-0.22, 0, 7.49]], "born_charges_e": [{"site": "Ba", "mean": 2.87, "tensor": [[2.95, 0, -0.09], [0, 2.69, 0], [-0.1, 0, 2.96]]}, {"site": "Zn", "mean": 1.79, "tensor": [[1.83, 0, -0.06], [0, 2.15, 0], [-0.19, 0, 1.38]]}, {"site": "P", "mean": -3.02, "tensor": [[-2.55, 0, 0.24], [0, -3.45, 0], [0.29, 0, -3.06]]}, {"site": "O", "mean": -3.27, "tensor": [[-4.45, 0, -0.18], [0, -2.8, 0], [-0.01, 0, -2.56]]}], "infrared_active_frequencies_cm-1": [97, 103, 124, 174, 220, 240, 267, 280, 388], "permittivity_that_each_adds": [2.58, 1.59, 0.97, 4.24, 1.89, 0.96, 0.46, 0.71, 0.54], "other_optical_frequencies_cm-1": [61, 85, 104, 120, 133, 170, 224, 286, 286], "highest_polar_longitudinal_frequency_cm-1": 448}, "ground_state": {"method": "r²SCAN", "program": "dft", "energy_above_hull_meV_per_atom": 15, "magnetic_order": "none"}, "notes_on_the_results": {"notes": ["The k-mesh may be coarse for the vibrations. It wasn't refined further, since a small error in their forces would change the static permittivity by under 4%.", "The least direct gap is only 1.30 eV in r²SCAN, whose gaps are usually too narrow, so the electronic permittivity and the figures that grow with it may be too large. In our tests r²SCAN's ε∞ was 7% above measurement in GaAs, but 29% in Cu₂O, whose band edge has d states.", "Of the 13.9 that the ions add to the mean permittivity, 4.24 comes from the vibration at 174 cm⁻¹ (kinetic energy 73% P and 14% Zn), 2.58 from that at 97 cm⁻¹ (42% Ba, 40% Zn and 16% P) and 1.89 from that at 220 cm⁻¹ (87% O and 11% Zn). The polar vibrations' mean frequency, weighted by what each adds and taken over inverse squares, is 141 cm⁻¹.", "The lowest optical vibration's kinetic energy is 100% Ba, and the highest one's 89% O and 10% P.", "The structure's symmetry forbids piezoelectricity."]}, "run_times": {"this_property": ["r²SCAN DFPT Γ-point phonons, permittivity and Born charges with their ground state (7 atoms, 144 k-points, 540-point k-mesh for the density and further k-points of its own for the field's response): 97 s on 16 vCPUs (Intel Xeon)."]}}